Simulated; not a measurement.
{"material": "amorphous SiO₂/largely crystalline HfO₂ with an oxide layer of 50% Dy and 50% Li", "family": "dipole layers between amorphous silica and largely crystalline hafnia", "design": {"dopant": "Li", "codopant": "Dy", "share": 50}, "added_cations_1e14_per_cm2": {"Dy": 3.63, "Li": 3.63}, "method": "Learned potentials made this structure. NEP89 quenched the two films, and PET-MAD relaxed them, and then, with every mass set to 25 u, melted the middle of the stack at 5000 K, held it at 3200 K for 4.5 ps, cooled it to 1400 K in 9 ps and then to 100 K, and relaxed it. r²SCAN in our DFT code at 500 eV (PAW, Γ point, dipole correction) then relaxed it for up to 12 steps, towards 0.12 eV/Å. Atoms tagged 0 stayed where the potentials put them, and those tagged 2 moved as one body. The undoped stacks' and crystalline oxides' values were calculated beforehand in our DFT code, with the same PAW files. A threshold shift is the vacuum step of a blank, which is the same stack with a layer of HfO₂, less this stack's. The learned potential is poor for open 4f shells, so it melted Y in place of Dy, and only the DFT relaxation tells the two apart. There Dy is trivalent, with its 4f electrons held in the core, so their levels are left out of the gap.", "check_against_measurements": "This method missed its check: for six elements, differences between mean shifts were 0.32 V off, where 0.25 was allowed and predicting no change gives 0.44. That supports a large change's direction, and not its size. The other quantities are unchecked. Measured with Dy alone, in other stacks: about −0.25 V from a 1 nm cap, of which an unknown share reached the interface (Van Elshocht et al., Journal of Vacuum Science and Technology B 27, 209, 2009). No measured shift was compared for Li.", "limits": "There is no silicon channel, gate metal or fixed charge, and the layer was put at the interface by hand. The potentials have no explicit long-range electrostatics. PET-MAD's energies favour large dipoles more than r²SCAN's do, so it probably exaggerates differences between layers. The slab's free faces can set its gap. The melt's height is fixed by an assumed volume for each oxide, which the added thickness mostly repeats.", "note": "This is one small glass. Its step scatters from glass to glass by 0.6 to 1.2 V, depending on the layer, so only the mean of many is a prediction. A state's shares are as our DFT code divides it among the atoms, and another division would give other shares.", "caution": "Some of these results are doubtful; see the notes after them.", "zero_of_the_shifts": "The blank only adds HfO₂ to HfO₂, which should shift nothing, yet its vacuum step lies 0.26 ± 0.05 V from that of the stack with no layer, for an unknown cause. So the zero of these shifts is unsure by about that much, and those from the blank were mostly more negative than the measured ones.", "threshold_shift_of_all_cells_V": {"mean": -0.614, "standard_error": 0.071, "cells": 128, "mean_from_the_stack_with_no_layer": -0.349}, "r2SCAN": {"vacuum_step_hafnia_less_silica_eV": 0.527, "slab_gap_eV": 3.741, "highest_filled_state_shares": {"O": 0.94, "Si": 0.0, "Hf": 0.04, "Li": 0.01, "Dy": 0.0}, "lowest_empty_state_shares": {"O": 0.71, "Si": 0.24, "Hf": 0.01, "Li": 0.02, "Dy": 0.01}, "threshold_shift_V": -1.618, "largest_force_left_eV_per_angstrom": 0.081, "dopants": {"Dy": {"effective_coordination_number": 5.24, "oxygen_bond_angstrom": 2.271, "share_of_its_oxygens_on_Si": 0.37, "share_of_its_oxygens_on_Hf": 0.68}, "Li": {"effective_coordination_number": 3.86, "oxygen_bond_angstrom": 2.012, "share_of_its_oxygens_on_Si": 0.36, "share_of_its_oxygens_on_Hf": 0.64}}, "Si_O_Si_bridges": 44, "oxygens_on_one_Si": 8, "O_O_bonds": 0}, "structure_from_the_learned_potentials": {"cell_angstrom": [10.5, 10.5, 29.0], "elements": "O O O Si O O Si Si O O O O O O Si O O Si Si O O O Si O O Si Si Si Si O O O Si Si O O O O O O O O O Si O Si O O O O O O Si Si Si O Si O Si O Si O O Si O Si Si O O O O O O O Hf Hf O O O Hf O O O Hf O Hf Hf O O O O Hf O Hf O O Hf O Hf O Hf O O Hf O Hf O O O O O O Hf O O O O Hf Hf Hf O O O O O Hf O Hf O O O Hf Hf Hf O O Hf O Hf O O O O O Li O Li Dy O Dy Dy O Dy Li O O Li O O O", "tags": "0101010001001100011110011111000000101000011100110011001110000000111100112121111221111222211111112111122221221222211122112221111212112112212211211111111111111111", "positions_angstrom": [[1.491, 1.993, 9.063], [1.915, 4.618, 10.025], [9.067, 2.102, 5.558], [7.202, 0.042, 13.401], [9.126, 8.83, 7.715], [1.026, 6.228, 11.854], [10.117, 4.784, 8.439], [3.852, 3.66, 6.727], [1.049, 8.034, 7.782], [4.818, 8.833, 10.39], [8.272, 7.332, 5.715], [5.706, 0.946, 8.285], [7.647, 2.273, 9.812], [0.252, 10.235, 9.12], [5.2, 6.271, 7.341], [8.322, 10.027, 5.52], [3.523, 3.583, 8.287], [1.166, 0.682, 10.139], [2.344, 5.762, 11.076], [7.194, 7.049, 16.21], [6.965, 7.634, 11.088], [2.605, 4.09, 5.814], [10.39, 8.672, 8.718], [2.372, 10.419, 10.777], [7.43, 4.91, 10.889], [9.629, 1.567, 12.49], [6.324, 9.108, 10.934], [8.326, 3.57, 10.644], [1.323, 4.971, 6.189], [8.034, 4.657, 5.911], [4.728, 7.453, 6.335], [4.507, 6.543, 8.788], [7.152, 0.854, 9.036], [3.943, 8.838, 6.631], [2.786, 7.279, 10.46], [4.949, 4.838, 6.637], [9.679, 4.288, 9.935], [9.481, 3.463, 7.735], [6.614, 1.457, 5.839], [8.233, 0.871, 7.817], [0.058, 4.29, 5.449], [7.212, 9.98, 9.847], [5.436, 3.396, 12.443], [3.917, 7.897, 9.44], [1.112, 4.947, 7.817], [1.286, 8.006, 6.169], [0.092, 1.316, 11.189], [3.334, 2.728, 10.929], [4.82, 10.1, 6.204], [6.773, 6.34, 7.602], [8.763, 2.909, 12.068], [10.192, 7.737, 10.008], [9.26, 3.594, 6.118], [5.319, 1.043, 6.694], [2.594, 3.196, 9.569], [6.903, 1.392, 14.181], [3.873, 3.537, 12.311], [9.29, 6.03, 7.8], [9.034, 8.709, 6.091], [0.013, 8.662, 5.441], [8.076, 6.075, 6.718], [2.578, 8.879, 5.781], [1.52, 6.485, 5.692], [8.101, 0.973, 6.194], [7.225, 9.126, 14.265], [7.533, 6.278, 11.807], [10.394, 7.371, 11.604], [9.066, 6.659, 12.139], [3.565, 8.89, 8.21], [4.25, 2.17, 6.298], [3.141, 3.107, 13.707], [0.416, 8.659, 12.393], [6.852, 5.396, 22.852], [6.17, 9.811, 16.644], [4.14, 5.633, 22.952], [4.275, 6.221, 17.058], [2.068, 9.552, 14.327], [0.37, 1.86, 20.871], [9.619, 7.773, 15.485], [4.256, 1.73, 22.992], [8.164, 0.282, 22.994], [4.011, 0.731, 15.272], [10.482, 4.561, 16.796], [2.57, 8.779, 18.928], [5.29, 2.968, 15.971], [6.921, 7.324, 22.166], [1.357, 3.589, 21.383], [5.218, 7.346, 23.385], [10.437, 3.514, 22.971], [6.256, 0.458, 19.43], [1.614, 0.148, 19.326], [5.613, 3.028, 18.011], [4.49, 8.019, 13.126], [3.339, 2.473, 15.605], [9.34, 6.309, 18.225], [10.016, 1.799, 18.116], [9.514, 9.104, 22.787], [7.331, 2.018, 17.385], [1.555, 1.91, 18.348], [1.55, 3.721, 19.299], [8.297, 0.86, 18.65], [7.98, 8.082, 23.559], [8.267, 6.206, 21.021], [9.13, 5.133, 22.546], [5.647, 1.98, 21.559], [7.998, 8.988, 16.272], [2.67, 2.14, 21.91], [4.85, 5.42, 21.137], [3.895, 10.108, 17.942], [2.285, 5.046, 22.389], [2.934, 0.022, 23.151], [8.439, 9.037, 21.077], [6.342, 3.902, 21.404], [1.476, 1.99, 16.341], [3.219, 9.397, 20.824], [1.759, 8.877, 17.109], [10.213, 6.793, 23.032], [4.129, 8.96, 22.621], [8.995, 5.978, 16.235], [5.65, 9.341, 18.458], [4.587, 3.681, 23.466], [5.448, 0.041, 23.112], [7.975, 3.32, 22.45], [8.714, 0.185, 12.682], [5.447, 4.939, 17.897], [0.788, 5.435, 18.443], [6.897, 3.697, 19.57], [9.341, 1.825, 22.329], [2.424, 5.726, 17.356], [0.162, 0.376, 22.939], [4.993, 5.576, 15.169], [5.716, 7.291, 14.414], [6.784, 0.14, 21.486], [3.244, 9.531, 15.975], [9.178, 0.084, 15.967], [2.833, 7.374, 22.847], [1.643, 0.244, 21.418], [1.496, 7.118, 19.604], [1.249, 6.851, 21.64], [5.754, 8.794, 21.219], [8.34, 1.304, 20.605], [0.096, 5.19, 20.872], [0.791, 8.82, 21.755], [3.602, 2.462, 17.871], [9.969, 1.686, 8.47], [3.47, 5.136, 12.013], [8.034, 5.308, 19.329], [9.663, 2.484, 15.962], [8.338, 4.286, 15.317], [10.436, 9.632, 14.395], [2.771, 8.985, 12.352], [8.046, 9.292, 18.321], [6.418, 3.838, 14.289], [8.881, 7.884, 19.565], [6.195, 10.131, 12.166], [6.813, 5.998, 13.211], [5.963, 1.036, 15.765], [10.357, 1.67, 13.905], [4.381, 7.945, 15.88], [4.379, 7.673, 18.596]]}, "structure_after_r2SCAN": {"cell_angstrom": [10.5, 10.5, 29.0], "elements": "O O O Si O O Si Si O O O O O O Si O O Si Si O O O Si O O Si Si Si Si O O O Si Si O O O O O O O O O Si O Si O O O O O O Si Si Si O Si O Si O Si O O Si O Si Si O O O O O O O Hf Hf O O O Hf O O O Hf O Hf Hf O O O O Hf O Hf O O Hf O Hf O Hf O O Hf O Hf O O O O O O Hf O O O O Hf Hf Hf O O O O O Hf O Hf O O O Hf Hf Hf O O Hf O Hf O O O O O Li O Li Dy O Dy Dy O Dy Li O O Li O O O", "tags": "0101010001001100011110011111000000101000011100110011001110000000111100112121111221111222211111112111122221221222211122112221111212112112212211211111111111111111", "positions_angstrom": [[1.491, 1.993, 9.063], [1.883, 4.61, 10.025], [9.067, 2.102, 5.558], [7.182, 0.078, 13.246], [9.126, 8.83, 7.715], [1.076, 6.257, 11.88], [10.117, 4.784, 8.439], [3.852, 3.66, 6.727], [1.049, 8.034, 7.782], [4.834, 8.817, 10.324], [8.272, 7.332, 5.715], [5.706, 0.946, 8.285], [7.685, 2.271, 9.795], [0.243, 10.253, 9.064], [5.2, 6.271, 7.341], [8.322, 10.027, 5.52], [3.523, 3.583, 8.287], [1.181, 0.66, 10.095], [2.352, 5.775, 11.044], [7.14, 7.003, 15.978], [7.01, 7.654, 11.048], [2.605, 4.09, 5.814], [10.39, 8.672, 8.718], [2.402, 10.369, 10.662], [7.495, 4.935, 10.796], [9.607, 1.47, 12.424], [6.307, 9.105, 10.909], [8.366, 3.566, 10.646], [1.323, 4.971, 6.189], [8.034, 4.657, 5.911], [4.728, 7.453, 6.335], [4.507, 6.543, 8.788], [7.152, 0.854, 9.036], [3.943, 8.838, 6.631], [2.74, 7.278, 10.388], [4.949, 4.838, 6.637], [9.726, 4.263, 9.928], [9.481, 3.463, 7.735], [6.614, 1.457, 5.839], [8.233, 0.871, 7.817], [0.058, 4.29, 5.449], [7.203, 9.967, 9.816], [5.518, 3.381, 12.233], [3.902, 7.89, 9.428], [1.112, 4.947, 7.817], [1.286, 8.006, 6.169], [0.134, 1.3, 11.157], [3.346, 2.706, 10.871], [4.82, 10.1, 6.204], [6.773, 6.34, 7.602], [8.839, 2.91, 12.052], [10.257, 7.822, 10.078], [9.26, 3.594, 6.118], [5.319, 1.043, 6.694], [2.571, 3.197, 9.553], [6.986, 1.423, 14.079], [3.954, 3.555, 12.176], [9.29, 6.03, 7.8], [9.034, 8.709, 6.091], [0.013, 8.662, 5.441], [8.076, 6.075, 6.718], [2.578, 8.879, 5.781], [1.52, 6.485, 5.692], [8.101, 0.973, 6.194], [7.205, 9.183, 14.131], [7.588, 6.287, 11.736], [10.449, 7.436, 11.697], [9.106, 6.67, 12.122], [3.565, 8.89, 8.21], [4.25, 2.17, 6.298], [3.231, 3.179, 13.582], [0.471, 8.657, 12.587], [6.797, 5.515, 22.576], [5.933, 9.716, 16.446], [4.085, 5.752, 22.676], [4.187, 6.223, 16.874], [2.364, 9.702, 14.22], [0.334, 1.976, 20.594], [9.597, 7.807, 15.432], [4.201, 1.849, 22.715], [8.109, 0.4, 22.718], [4.16, 0.866, 15.072], [10.448, 4.579, 16.583], [2.45, 8.896, 18.647], [5.325, 2.997, 15.856], [6.866, 7.442, 21.889], [1.302, 3.708, 21.106], [5.163, 7.465, 23.108], [10.382, 3.632, 22.695], [6.204, 0.615, 19.141], [1.473, 0.198, 19.056], [5.6, 3.008, 17.857], [4.534, 7.906, 12.866], [3.364, 2.534, 15.474], [9.255, 6.316, 18.007], [9.977, 1.933, 17.93], [9.459, 9.222, 22.511], [7.359, 2.029, 17.143], [1.5, 1.987, 18.123], [1.536, 3.817, 19.041], [8.318, 0.828, 18.348], [7.925, 8.2, 23.282], [8.212, 6.325, 20.744], [9.075, 5.252, 22.269], [5.592, 2.099, 21.282], [7.861, 8.942, 16.088], [2.615, 2.259, 21.633], [4.795, 5.539, 20.861], [3.855, 10.206, 17.837], [2.23, 5.165, 22.112], [2.879, 0.141, 22.875], [8.384, 9.156, 20.8], [6.287, 4.021, 21.127], [1.468, 1.985, 16.123], [3.154, 9.484, 20.525], [1.758, 9.137, 16.719], [10.158, 6.912, 22.755], [4.074, 9.079, 22.345], [8.964, 5.966, 16.035], [5.605, 9.364, 18.398], [4.532, 3.799, 23.19], [5.393, 0.16, 22.835], [7.92, 3.439, 22.174], [8.556, 0.221, 12.344], [5.28, 4.91, 17.756], [0.717, 5.496, 18.235], [6.909, 3.777, 19.324], [9.286, 1.944, 22.052], [2.317, 5.822, 17.105], [0.107, 0.494, 22.662], [4.932, 5.486, 14.983], [5.656, 7.179, 14.234], [6.729, 0.259, 21.209], [3.577, 9.653, 15.848], [9.147, 0.022, 16.189], [2.778, 7.492, 22.571], [1.588, 0.363, 21.142], [1.393, 7.234, 19.311], [1.194, 6.97, 21.364], [5.699, 8.913, 20.942], [8.329, 1.359, 20.307], [0.039, 5.3, 20.577], [0.736, 8.938, 21.478], [3.567, 2.482, 17.693], [9.896, 1.729, 8.594], [3.56, 5.151, 11.87], [8.023, 5.336, 19.108], [9.572, 2.52, 15.809], [8.316, 4.274, 15.127], [10.825, 9.606, 14.895], [2.798, 9.004, 12.303], [7.762, 9.197, 18.152], [6.415, 3.804, 14.146], [8.737, 7.851, 19.375], [6.071, 10.161, 12.101], [6.852, 5.931, 13.108], [6.041, 1.108, 15.656], [10.253, 1.446, 13.885], [4.292, 7.848, 15.596], [4.254, 7.742, 18.332]]}, "notes_on_the_results": {"known_limit": "Where our DFT code holds a lanthanide's 4f shell in the core, it uses pslibrary's PAW files with an added f projector. That projector was set by agreement with VASP, so a repeat in VASP isn't wholly independent. "}, "run_times": ["melt and quench of 2 cells with the learned potential PET-MAD, 64 runs (160 atoms): 2,082 to 7,195 s each on 4 vCPUs (AMD EPYC, Intel Xeon).", "r²SCAN relaxation in our DFT code, 128 runs (160 atoms): 103 to 866 s each on 16 vCPUs (AMD EPYC, Intel Xeon).", "HSE06 single point in our DFT code, 4 runs (160 atoms): 633 to 886 s each on 16 vCPUs (AMD EPYC, Intel Xeon)."]}